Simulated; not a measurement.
{"formula": "KSn2(AsO4)3", "space_group": "R-3c", "property": "orbital make-up of the electronic states", "method": {"name": "r²SCAN, with Löwdin's projections of the states", "program": "our DFT code", "known_error": "In our tests on 61 crystals, our DFT code and VASP agreed within 0.05 eV on a centre and 1 point on a share nine times in ten, but another choice of orbitals often changes a share by 10 to 60% of itself, and typically moves a centre by 0.1 eV, or by 0.3 for an early metal's d and 0.7 for a metal's p."}, "notes": ["Our DFT code projects the states on free atoms' orbitals, made orthogonal by Löwdin's method, and our own script averages over energy, so counts and shares are approximate.", "A shell's centre is the mean energy of the middle 80% of its filled states, over all its element's atoms, and its marks are the means around their 10% and 90% points. Its count includes its share of the bonds, so a formally empty shell has one too.", "What a shell has below the lowest energy that is counted, as in the 2s bands of N, O and F, is left out, so its count can be short.", "Energies are from the valence-band top, and states are counted down to −12 eV, or −17 for K 3p, Sn 5s and As 4s. A shell may have gaps between its marks, so its centre is a mean and needn't be a level. Weight in a distant band can pull a mark far out, and the centre too.", "The shares of the highest filled and the lowest empty state are means over any states that are degenerate with them. Those within 0.3 eV can differ, since a flatter band nearby can outweigh that state.", "The rest of the states lies in shells that aren't named, such as most elements' outer s, or in no orbital, as between the atoms. Most metals' empty p shells aren't projected on, so their neighbours' counts and shares take in part of that weight.", "These states are calculated without spin–orbit coupling, which would split Sn 5p.", "The remaining notes are on the crystal's structure and ground state.", "The gap in r²SCAN is typically 20 to 30% too narrow, by our tests."], "caution": "The crystal's structure or ground state is in some doubt; see the notes after the results.", "values": {"filled_shells": {"K 3p": {"electrons_per_atom": 6.0, "centre_eV": -10.64, "lower_mark_eV": -10.7, "upper_mark_eV": -10.6}, "Sn 5s": {"electrons_per_atom": 0.6, "centre_eV": -7.5, "lower_mark_eV": -9.8, "upper_mark_eV": -3.3}, "Sn 5p": {"electrons_per_atom": 0.9, "centre_eV": -4.86, "lower_mark_eV": -8.3, "upper_mark_eV": -1.9}, "As 4s": {"electrons_per_atom": 0.5, "centre_eV": -8.62, "lower_mark_eV": -9.8, "upper_mark_eV": -5.9}, "As 4p": {"electrons_per_atom": 1.2, "centre_eV": -4.57, "lower_mark_eV": -6.4, "upper_mark_eV": -2.2}, "O 2p": {"electrons_per_atom": 5.0, "centre_eV": -2.19, "lower_mark_eV": -6.3, "upper_mark_eV": -0.5}}, "shares_within_0.3_eV_of_the_valence_band_top_percent": {"O 2p": 98, "the rest": 1}, "shares_within_0.3_eV_of_the_conduction_band_bottom_percent": {"Sn 5s": 30, "As 4s": 20, "O 2p": 17, "Sn 5p": 1, "the rest": 32}, "shares_of_the_highest_filled_state_percent": {"O 2p": 99, "the rest": 1}, "shares_of_the_lowest_empty_state_percent": {"Sn 5s": 30, "As 4s": 20, "O 2p": 15, "the rest": 34}}, "structure": {"cell": {"a": 8.87, "c": 24.298}, "sites": [["K", "6b", 0, 0, 0], ["Sn", "12c", 0, 0, 0.1491], ["As", "18e", 0.2828, 0, 0.25], ["O", "36f", 0.0323, 0.1895, 0.905], ["O", "36f", 0.0637, 0.2157, 0.1945]], "relaxed_in": "r²SCAN", "starting_structure": "a calculated one from the Materials Cloud three-dimensional crystals database, as copied in the data set Massive Atomic Diversity"}, "ground_state": {"method": "r²SCAN", "program": "our DFT code", "energy_above_hull_meV_per_atom": 13, "magnetic_order": "none"}, "notes_on_the_results": {"notes": ["The highest energy at which K 3p holds most of the states is −10.58 eV, with no empty range between that and the next filled states.", "The remaining notes are on the crystal's structure and ground state.", "The crystal lies 13 meV per atom above another structure of this formula, one built by analogy with a form of KSn₂P₃O₁₂, in space group R-3."]}, "run_times": {"this_property": ["Our DFT code, r²SCAN single point with density of states (36 atoms, 4×4×4 k-mesh, 8×8×8 k-mesh for the density of states): 91 s on 16 vCPUs (Intel Xeon)."]}}